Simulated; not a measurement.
{"formula": "Cu(IO3)2", "space_group": "P2_1", "property": "magnetic ground state among collinear orders", "method": {"name": "r²SCAN", "program": "dft", "known_error": "On insulators without a U in our tests, it told rightly whether a magnet has a net moment or is an antiferromagnet in 124 of 135, missed measured ordered moments by 0.4 μB on average, and gave an order to 9 of 22 that really have none. Its competing phases and elements may have used one too. Put on one zero, their energies agreed within 0.13 meV per atom in nine of ten, but about one magnetic run in fifty ended in another state."}, "notes": ["The moments are spins alone, and a site's is that within a sphere whose radius is about 0.4 of its atom's shortest bond.", "A label such as O2 counts that element's sites, in the structure's order.", "The values with spin–orbit coupling rest on a further run, with no atom moved and the spins started along c. All the others leave it out."], "caution": "Some of these results are doubtful; see the notes after them.", "structure": {"cell": {"a": 5.598, "b": 5.124, "c": 9.278, "beta": 96.77}, "sites": [["Cu", "2a", 0.2193, 0, 0.2457], ["I", "2a", 0.2573, 0.0842, 0.9018], ["I", "2a", 0.2663, 0.5948, 0.5676], ["O", "2a", 0.0212, 0.7888, 0.6203], ["O", "2a", 0.0893, 0.3176, 0.7761], ["O", "2a", 0.1407, 0.1984, 0.067], ["O", "2a", 0.3477, 0.8019, 0.4189], ["O", "2a", 0.4574, 0.7519, 0.0869], ["O", "2a", 0.4991, 0.725, 0.7052]], "relaxed_in": "r²SCAN", "starting_structure": "a calculated one from the Materials Project"}, "values": {"magnetic_order": "antiferromagnetic", "kind_of_order_is_decided_in_this_method": true, "net_moment_μB_per_formula_unit": 0.0, "site_moments_μB": {"Cu": [0.69, -0.69], "O2": [0.05, -0.05], "O3": [0.06, -0.06], "O4": [0.04, -0.04], "O6": [0.06, -0.06]}, "with_spin_orbit": {"sizes_of_spin_moments_μB": {"Cu": 0.69}}, "without_it_on_the_same_k_points": {"sizes_of_spin_moments_μB": {"Cu": 0.69}}, "list_of_orders": [{"order": "the ground state's order (spins opposed in none of the Cu–Cu pairs at 5.12 Å, none at 5.54 Å, none at 5.60 Å and all at 5.93 Å)", "energy_meV_per_magnetic_atom": -1.6}, {"order": "spins opposed in none of the Cu–Cu pairs at 5.12 Å, none at 5.54 Å, all at 5.60 Å and none at 5.93 Å", "energy_meV_per_magnetic_atom": -0.4}, {"order": "spins opposed in none of the Cu–Cu pairs at 5.12 Å, none at 5.54 Å, all at 5.60 Å and all at 5.93 Å", "energy_meV_per_magnetic_atom": -0.4}, {"order": "spins opposed in all of the Cu–Cu pairs at 5.12 Å, half at 5.54 Å, none at 5.60 Å and half at 5.93 Å", "energy_meV_per_magnetic_atom": -0.1}, {"order": "parallel spins", "energy_meV_per_magnetic_atom": 0}]}, "measured": ["The measured magnetic order is antiferromagnetic, at 1.6 K, by neutron diffraction, on a powder (Oyeka et al., arXiv:2108.04290, 2021).", "A real order can be non-collinear, or repeat over a longer distance than any of the few arrangements that are calculated."], "ground_state": {"method": "r²SCAN", "program": "dft", "energy_above_hull_meV_per_atom": 0}, "notes_on_the_results": {"notes": ["By their coarse meshes of k-points, the list's energies can be several meV off.", "Spins are parallel out to 5.60 Å, and opposed in all of the Cu–Cu pairs at 5.93 Å and in all at 6.13 Å. The spins form (001) layers 4.5 to 4.7 Å apart, two up and two down.", "This is the lowest state found from 11 collinear starts. The list's distances and energies, per Cu, are from rougher runs with fewer k-points, on the structure relaxed from parallel spins. With the full k-points, and relaxed only where that promised a gain, this state lies 1.6 meV per Cu below parallel spins. Relaxing this order promised next to no gain, so its structure is the one to which the parallel start relaxed. The list leaves out further states, from +0.1 up.", "Without a U, the gap in r²SCAN of a compound with moments on an open d shell can be several times too narrow."]}}